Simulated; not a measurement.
{"formula": "Mn2ScS4", "space_group": "P4_1", "property": "refractive index and optical absorption", "method": {"name": "r²SCAN by independent particles, moved to HSE06's gap, without excitons, local fields, phonons or spin–orbit coupling", "program": "dft", "known_error": "We have no test on magnets, and in our tests on 54 other crystals with direct gaps over 1.2 eV, it missed the refractive index measured below the gap by 3% on average."}, "notes": ["HSE06 can hold up moments and open a false gap in a compound that is really a metal, as many with one d electron or a mixed valence are.", "The onsets share the error of HSE06's gap. In our tests on 44 magnetic insulators of 3d metals, HSE06 missed the measured gap, mostly an edge of absorption, by 0.7 eV on average, and was usually too wide.", "The remaining notes are on the crystal's structure and ground state.", "r²SCAN can choose the wrong magnetic order, or give one to a crystal that really has none."], "caution": "Some of these results are doubtful; see the notes after them.", "structure": {"cell": {"a": 7.417, "c": 10.2}, "sites": [["Mn", "4a", 0.0072, 0.2461, 0], ["Mn", "4a", 0.2417, 0.7465, 0.1211], ["Sc", "4a", 0.2465, 0.4913, 0.7433], ["S", "4a", 0.0033, 0.7426, 0.7334], ["S", "4a", 0.0183, 0.2274, 0.7641], ["S", "4a", 0.2396, 0.4731, 0.9956], ["S", "4a", 0.2491, 0.5094, 0.4959]], "relaxed_in": "r²SCAN", "starting_structure": "a calculated one from the Alexandria database"}, "values": {"refractive_index_at_long_wavelengths": 2.88, "electronic_permittivity": 8.29, "refractive_index_at_589_nm": 3.27, "refractive_index_at_589_nm_by_polarisation": {"across c": 3.09, "along c": 3.62}, "birefringence_at_long_wavelengths": 0.124, "birefringence_at_589_nm": 0.53, "abbe_number": null, "onset_of_direct_absorption_at_1_per_μm_eV": 1.35, "onset_above_band_gap_eV": 0.06, "onset_of_direct_absorption_at_10_per_μm_eV": 1.81, "direct_absorption_at_589_nm_per_μm": 12, "efficiency_of_an_ideal_solar_cell_0.5_μm_thick_by_direct_absorption_percent": 28.9}, "ground_state": {"method": "r²SCAN", "program": "dft", "energy_above_hull_meV_per_atom": 36, "magnetic_order": "antiferromagnetic", "kind_of_order_is_decided_in_this_method": false}, "notes_on_the_results": {"notes": ["Every transition is moved up by 0.73 eV, which makes the least direct gap 1.30 eV, as in HSE06. That is also its band gap, to within 0.02 eV.", "The transition across r²SCAN's least direct gap is forbidden or nearly so: its Kane energy 2|p|²/m is under 0.01 eV. The first transition at that point whose mean Kane energy is 1 eV or more lies 1.97 eV higher.", "The polarisations' onsets lie close together: their spread, from where one reaches 1 per μm to where all do, is 0.01 eV.", "Up to 8 eV, the mean ε₂, smoothed by 0.1 eV, has peaks of 1.6 at 1.4 eV and 7.6 at 4.0 eV.", "Light of 589 nm lies above the direct gap, so the index there is the real part of a complex one, which we haven't tested and which can change fast with the wavelength. The mean index rises by 0.0366 from 656 to 486 nm, for an Abbe number of 62.3, which doesn't count, since the crystal absorbs at or near those wavelengths.", "Sunlight (AM1.5G) offers 36.1 mA/cm² above the band gap of 1.29 eV, of which a film 500 nm thick on a mirror, with no reflection at its front, absorbs 31.7. With only the radiative loss of a perfect absorber with that gap, a film's efficiency would be 28.9%. That is as uncertain as the absorption near the edge.", "The shift exceeds the gap that it corrects, so the strength of the absorption near the edge is uncertain. Where that absorption is strong, the index is uncertain too, even at long wavelengths. In a magnet one shift for all transitions is crude, and those within an ion's own shell, which colour many such crystals, are missing.", "The remaining notes are on the crystal's structure and ground state.", "The crystal's relaxation began in space group P4_122 with 28 atoms in the primitive cell, and didn't keep that symmetry.", "The magnetic order is undecided, since the runs disagree on how the lowest states rank.", "Against the structure on which the magnetic orders were first compared, the lowest one's relaxation strains the crystal by up to 2.6% and shifts atoms by up to 0.14 Å.", "Without a U, the gap in r²SCAN of a compound with moments on an open d shell can be several times too narrow."]}, "run_times": {"this_property": ["HSE06 single point with band energies (56 atoms, 4 k-points, bands at 4 k-points, spin-polarised): 2.1 min on 32 vCPUs (Intel Xeon).", "r²SCAN single point with independent-particle optics (56 atoms, 96 k-points, 48-point k-mesh for the optics, 594 bands, k·p interpolation between the k-points, spin-polarised): 9.0 min on 16 vCPUs (Intel Xeon).", "r²SCAN single point with independent-particle optics (56 atoms, 96 k-points, 1 k-point for the optics, 197 empty bands, spin-polarised): 6.9 min on 16 vCPUs (Intel Xeon).", "Together these used 5.4 vCPU-hours."]}}